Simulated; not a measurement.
{"formula": "Pr2Te4O11", "space_group": "C2/c", "property": "effective masses", "method": {"name": "r²SCAN without spin–orbit coupling or phonons, as the bare bands' conductivity masses, averaged over each edge's carriers at 300 K", "program": "Our DFT code and BoltzTraP2 26.3.1", "known_error": "We have no test with 4f electrons in the core, and in our tests against HSE06 with spin–orbit coupling, r²SCAN's mean masses were 8% off for the electrons of 12 semiconductors and 13% off for the holes of nine, which were mostly too light."}, "notes": ["A carrier's mass is the harmonic mean over directions.", "The distance to the next band is the least at one k-point, among the states within 0.1 eV of the edge.", "Spin–orbit coupling on its heavy atoms can change the masses markedly.", "Real 4f levels, which are left out, can lie within the gap, and then take the place of a band edge.", "Coordinates of k are in the reciprocal axes of the conventional cell.", "The remaining notes are on the crystal's structure and ground state.", "Pr is calculated as trivalent, with its 4f electrons held in the core, so their moment and levels are left out. Its PAW file is pslibrary's, regenerated with an added f projector that was set by agreement with VASP.", "Pr's filled 4f level can really lie above the anions' bands, and narrow the gap greatly.", "The gap in r²SCAN is usually too narrow, unless a real 4f level lies inside it.", "The ground state's values with spin–orbit coupling are our DFT code's without it, plus the changes that VASP finds in r²SCAN, since our DFT code can't add it with our PAW files that hold 4f electrons in the core."], "values": {"electron_mass_mₑ": 2.0, "electron_masses_by_direction_mₑ": {"at 14° from c": 1.0, "along b": 3.4, "at 14° from the normal to the bc plane": 4.0}, "electron_density_of_states_mass_mₑ": 3.9, "effective_density_of_conduction_states_at_300_K_per_cm3": 1.9e+20, "conduction_bottom_at": "near k = (0, 0.57, 0)", "distance_to_the_next_conduction_band_eV": 0.02, "hole_mass_mₑ": 2.1, "hole_masses_by_direction_mₑ": {"normal to the ab plane": 1.1, "along b": 2.8, "along a": 4.9}, "hole_density_of_states_mass_mₑ": 2.2, "effective_density_of_valence_states_at_300_K_per_cm3": 8.3e+19, "valence_top_at": "Γ", "distance_to_the_next_valence_band_eV": 0.14}, "structure": {"cell": {"a": 12.756, "b": 5.283, "c": 16.475, "beta": 105.44}, "sites": [["Pr", "8f", 0.1178, 0.2449, 0.0375], ["Te", "8f", 0.1184, 0.2261, 0.7011], ["Te", "8f", 0.1319, 0.2205, 0.3727], ["O", "4e", 0, 0.6522, 0.25], ["O", "8f", 0.0255, 0.0953, 0.6008], ["O", "8f", 0.0734, 0.3765, 0.4531], ["O", "8f", 0.1456, 0.45, 0.1716], ["O", "8f", 0.2073, 0.0389, 0.9421], ["O", "8f", 0.2515, 0.4312, 0.3727]], "relaxed_in": "r²SCAN", "starting_structure": "a measured one from the Crystallography Open Database"}, "ground_state": {"method": "r²SCAN", "program": "our DFT code", "energy_above_hull_meV_per_atom": 0, "magnetic_order_without_4f_moments": "none"}, "run_times": {"this_property": ["Our DFT code, r²SCAN single point with band energies, 6 runs (34 atoms, 25 k-points): from 17 s (bands at 39 k-points) to 62 s (bands at 320 k-points) on 16 vCPUs (AMD EPYC), summing to 4.7 min.", "Our DFT code, r²SCAN single point with band energies (34 atoms, 25 k-points, bands at 1 k-point): 17 s on 4 vCPUs (AMD EPYC).", "BoltzTraP2, band interpolation and Boltzmann transport (34 atoms, 9 bands, 632 irreducible k-points): 17 s on 4 vCPUs (Intel Xeon).", "Together these used 78 vCPU-minutes."]}}